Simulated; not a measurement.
{"formula": "InTaO4", "space_group": "Pnc2", "property": "band gap under pressure", "method": {"name": "r²SCAN, from cells of slightly less and more volume with the shape and atoms relaxed, at 0 K", "program": "dft", "known_error": "In our tests of r²SCAN on nine mostly stiff crystals without moments, the gap's dE/d ln V was on average 1.0 eV from the measured one and its dE/dP 7 meV per GPa, though a soft crystal's error per GPa can be many times that."}, "notes": ["The slopes leave out spin–orbit coupling, which can change them.", "The remaining notes are on the crystal's structure and ground state.", "In a wide-gap oxide of Ti, V, Nb, Ta, Mo or W, the gap in r²SCAN is typically 0 to 15% below the measured edge of absorption, by our tests."], "caution": "Some of these results are doubtful; see the notes after them.", "structure": {"cell": {"a": 5.237, "b": 4.804, "c": 5.774}, "sites": [["In", "2a", 0, 0, 0], ["Ta", "2b", 0.5, 0, 0.3624], ["O", "4c", 0.1922, 0.2095, 0.2879], ["O", "4c", 0.3483, 0.7409, 0.5689]], "relaxed_in": "r²SCAN", "starting_structure": "a calculated one from the Alexandria database"}, "values": {"gap_slope_with_pressure_meV_per_GPa": null, "gap_slope_with_log_volume_eV": null, "least_direct_gap_slope_with_log_volume_eV": null, "hydrostatic_bulk_modulus_GPa": 181}, "measured": ["Measured on TaInO4 (P2/c): bulk modulus 179 GPa (powder, X-ray diffraction under pressure)."], "ground_state": {"method": "r²SCAN", "program": "dft", "energy_above_hull_meV_per_atom": 30, "band_gap_eV": 4.05, "band_gap_with_spin_orbit_eV": 4.04, "magnetic_order": "none"}, "notes_on_the_results": {"notes": ["With 2% less and more volume (steps of 0.02 in ln V), and the shape and atoms relaxed, the pressure changes by +3.75 and −3.48 GPa, which is a bulk modulus of 181 GPa. Each 1% of volume changes a by 0.32%, b by 0.23% and c by 0.44%.", "The r²SCAN gap changes by +80 meV when squeezed and by −104 meV when stretched. Those make no single slope. The squeezed side alone gives a dE/d ln V of −3.99 eV and the stretched side −5.22, and neither counts as a result.", "The least direct gap changes by +90 meV when squeezed and by −115 meV when stretched. Those make no single slope. The squeezed side alone gives a dE/d ln V of −4.49 eV and the stretched side −5.73, and neither counts as a result.", "The remaining notes are on the crystal's structure and ground state.", "The crystal lies 30 meV per atom above another structure of this formula, a measured one (COD 4329321) in space group P2/c."]}, "run_times": {"this_property": ["r²SCAN relaxation in a fixed cell, 6 runs (12 atoms, 256 k-points): from 10 s (1 step) to 21 s (5 steps) on 16 vCPUs (AMD EPYC), summing to 90 s.", "r²SCAN single point with band energies, 3 runs (12 atoms, 72 k-points): from 12 s (bands at 35 k-points) to 14 s (bands at 55 k-points) on 4 vCPUs (AMD EPYC), summing to 39 s.", "Together these used 27 vCPU-minutes."]}}